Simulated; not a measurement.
{"formula": "Hf3Fe4Ge2Si2", "space_group": "Immm", "property": "Bader charges", "method": {"name": "r²SCAN, with Bader's analysis of the density", "program": "our DFT code", "known_error": "In our tests on over 100 crystals, our DFT code's and VASP's mean charges of an element differed by 0.01 e in the median, and by about 0.3 e at most, in perchlorates, where our DFT code's match a calculation with all the electrons."}, "notes": ["Sites are numbered by element in the order of the structure's list, and are given only where an element's atoms differ by 0.05 e or more.", "A Bader charge is not an oxidation state: in a salt it's usually smaller, and in an alloy it also counts how the atoms share the space.", "Our own script averages the atoms' charges, and gives any maximum of the density on a bond between two like atoms of a non-metal or metalloid to those atoms.", "Electrons between the atoms, as in an electride, count as an atom's unless the density has a maximum there.", "The values leave out spin–orbit coupling.", "The remaining notes are on the crystal's structure and ground state.", "r²SCAN puts the magnetic metals Cr, Fe and Co too low in energy beside many of their compounds, so one that has been made can seem unstable, most of all where that element is among its competing phases.", "r²SCAN can give a metal moments that are too large, or that the real one lacks, and can choose the wrong order."], "caution": "The crystal's structure or ground state is in some doubt; see the notes after the results.", "structure": {"cell": {"a": 3.859, "b": 6.55, "c": 12.853}, "sites": [["Hf", "2a", 0, 0, 0], ["Hf", "4j", 0.5, 0, 0.3727], ["Fe", "8l", 0, 0.3125, 0.322], ["Ge", "4h", 0, 0.1996, 0.5], ["Si", "4i", 0, 0, 0.2208]], "relaxed_in": "r²SCAN", "starting_structure": "a calculated one from the Open Quantum Materials Database"}, "values": {"mean_charges_e": {"Hf": 1.59, "Fe": -0.21, "Ge": -1.25, "Si": -0.7}, "charges_of_unlike_sites_e": {"Hf1": 1.63, "Hf2": 1.56}, "mean_basin_volumes_Å3": {"Hf": 13.7, "Fe": 12.8, "Ge": 19.8, "Si": 15.3}}, "ground_state": {"method": "r²SCAN", "program": "our DFT code", "energy_above_hull_meV_per_atom": 24, "magnetic_order": "antiferromagnetic"}, "notes_on_the_results": {"notes": ["The remaining notes are on the crystal's structure and ground state.", "In its magnetic order, a distortion shifts atoms by up to 0.03 Å, which is averaged out in the structure that is given."]}, "run_times": {"this_property": ["Our DFT code, r²SCAN single point with Bader charges (22 atoms, 288 k-points, spin-polarised): 1.8 min on 16 vCPUs (AMD EPYC)."]}}